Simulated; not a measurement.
{"formula": "Sr3Rh2O7", "space_group": "Ccce", "property": "relaxed structure and formation energy", "method": {"name": "r²SCAN", "program": "dft", "known_error": "On oxides and halides in our tests, it missed measured formation enthalpies by 0.07 eV per atom and volumes by 1% on average. Its competing phases and elements may have used any of our builds. Put on one zero, their energies agreed within 0.13 meV per atom in nine of ten, but about one magnetic run in fifty ended in another state."}, "notes": ["A learned potential took the relaxation's first steps, and DFT finished it. No distortion of lower symmetry was looked for, except any that an order of spins or orbitals brings, so the crystal may be unstable against one.", "The hull is built from a list of measured and predicted phases of these elements, in the same method. Most of those were relaxed by a learned potential and then loosely by DFT, which in a few left the potential's cell as it was.", "In our tests the cohesive energies of 22 transition metals missed by 0.4 eV per atom on average, and a compound carries its elements' errors in proportion.", "The states at the Fermi level are averaged over about 0.1 eV.", "A label such as Sr1 counts that element's sites, in the structure's order.", "The formation energy is relative to fcc Sr (ferromagnetic in r²SCAN, unlike the real metal; the moments lower that metal by about 8 meV per Sr atom), fcc Rh and O₂ molecules.", "Our list of phases has no other structure of this formula, so none was compared.", "The relaxed crystal is itself among the listed phases, one from the Materials Project.", "Without a U, r²SCAN can turn an insulating oxide or halide with moments into a metal.", "The calculation leaves out spin–orbit coupling, which is strong on Rh, and can change or remove the moments, and with them the order and any gap.", "r²SCAN can give a metal moments that are too large, or that the real one lacks, and can choose the wrong order."], "caution": "Some of these results are doubtful; see the notes after them.", "values": {"formation_energy_eV_per_atom": -2.055, "energy_above_hull_meV_per_atom": 10, "cohesive_energy_eV_per_atom": 5.07, "band_gap_eV": 0.0, "states_at_fermi_level_per_eV_per_atom": 0.37, "unenhanced_sommerfeld_coefficient_mJ_per_K2_per_mol_of_atoms": 0.88, "density_g_per_cm3": 6.15, "volume_Å3_per_atom": 13.07, "magnetic_order": "ferromagnetic", "kind_of_order_is_decided_in_this_method": false, "net_moment_μB_per_formula_unit": 2.0, "dimensions_of_bonding": 3, "is_polar": false, "nearest_neighbours_Å": {"Rh–O": 1.98, "Sr–O": 2.42}, "neighbours": {"Sr1": "12 O (4 at 2.52, 4 at 2.74 and 4 at 3.10 Å) [distorted SrO₁₂ cuboctahedron]", "Sr2": "7 O (2 at 2.42, 1 at 2.50 and 4 at 2.75 Å) [2 more O at 3.01 Å]", "Rh": "6 O (4 at 1.98, 1 at 2.02 and 1 at 2.03 Å) [RhO₆ octahedron]", "O1": "2 Rh at 2.03 Å (180° apart) and 4 Sr at 2.74 Å", "O2": "1 Rh at 2.02 Å and 5 Sr (1 at 2.50 and 4 at 2.75 Å)", "O3": "2 Rh at 1.98 Å (156° apart) and 4 Sr (2 at 2.42 to 2.52 and 2 at 3.01 to 3.10 Å)"}, "shortest_distances_of_other_pairs_Å": {"Sr–Rh": 3.31, "Sr–Sr": 3.81, "Rh–Rh": 3.88}, "lowest_mixture_of_other_formulas": [{"formula": "Sr2RhO4", "space_group": "I4_1/acd", "share_of_atoms": 0.583, "formation_energy_eV_per_atom": -2.217, "structure_is_from": "the Materials Project"}, {"formula": "SrRhO3", "space_group": "Cmcm", "share_of_atoms": 0.417, "formation_energy_eV_per_atom": -1.853, "structure_is_by_analogy": true}], "energy_above_that_mixture_meV_per_atom": 10}, "structure": {"origin_choice": 2, "cell": {"a": 5.483, "b": 20.869, "c": 5.483}, "sites": [["Sr", "4a", 0, 0.25, 0.25], ["Sr", "8f", 0, 0.0635, 0.25], ["Rh", "8f", 0, 0.6528, 0.25], ["O", "4b", 0, 0.25, 0.75], ["O", "8f", 0, 0.5562, 0.25], ["O", "16i", 0.1962, 0.1536, 0.0537]], "relaxed_in": "r²SCAN", "before_relaxation": {"source": "a calculated one from the Materials Project", "space_group": "Ccce", "origin_choice": 2, "cell": {"a": 5.487, "b": 20.915, "c": 5.487}, "sites": [["Sr", "4a", 0, 0.25, 0.25], ["Sr", "8f", 0, 0.0634, 0.25], ["Rh", "8f", 0, 0.6528, 0.25], ["O", "4b", 0, 0.25, 0.75], ["O", "8f", 0, 0.5562, 0.25], ["O", "16i", 0.1961, 0.1536, 0.0539]]}}, "notes_on_the_results": {"notes": ["Through its 12 O, Sr1 shares faces with 4 Sr and 8 Rh, edges with 2 Sr, and corners with 8 Sr. Through its 7 O, Sr2 shares edges with 9 Sr and 4 Rh, and corners with 6 Sr and 1 Rh. Through its 6 O, Rh shares faces with 4 Sr, edges with 4 Sr, and corners with 1 Sr and 5 Rh (Rh–O–Rh 156 to 180°).", "The magnetic order is undecided, since the lowest states are too close to rank with confidence."]}, "run_times": {"relaxation_and_ground_state": ["The learned potential PET-MAD, first guess at the structure, which DFT may not use (24 atoms): 13 s on 4 vCPUs (AMD EPYC).", "r²SCAN single point, 2 runs (24 atoms): 19 s (100 k-points, light settings) and 25 s (36 k-points, spin-polarised) on 4 vCPUs (AMD EPYC).", "r²SCAN single point, 22 runs (spin-polarised): from 10 s (24 atoms, 100 k-points, light settings) to 2.2 min (48 atoms, 160 k-points) on 16 vCPUs, summing to 17 min.", "r²SCAN relaxation, 5 runs (spin-polarised): from 39 s (24 atoms, 189 k-points, 7 steps) to 3.4 min (48 atoms, 80 k-points, 9 steps) on 16 vCPUs (AMD EPYC), summing to 8.6 min.", "r²SCAN single point (24 atoms, 100 k-points, spin-polarised, light settings): 1.7 min on 16 vCPUs (AMD EPYC).", "r²SCAN single point with band energies, 2 runs (24 atoms, 320 k-points, spin-polarised): 52 s (bands at 8 k-points) and 70 s (bands at 147 k-points) on 16 vCPUs.", "Together these used 7.8 vCPU-hours."]}}